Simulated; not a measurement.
{"formula": "Zr4GeC3", "space_group": "P6_3/mmc", "property": "plasma frequency and Fermi velocity", "method": {"name": "r²SCAN", "program": "The DFT code and BoltzTraP2 26.3.1", "known_error": "In our tests on 28 metals, its plasma frequencies missed the measured ones by 13% in the median and were mostly too high, most of all in the magnets Fe and FeSn, at 1.7 and 2.6 times the measured."}, "notes": ["BoltzTraP2 interpolated the bands from 588 irreducible k-points. The sums over the Fermi surface are at 300 K, without spin–orbit coupling. The plasma frequency is Drude's, unscreened. All electrons are taken to have one mean free path λ, which isn't calculated. Correlations that make electrons heavier are left out."], "structure": {"cell": {"a": 3.355, "c": 24.365}, "sites": [["Zr", "4e", 0, 0, 0.162], ["Zr", "4f", "1/3", "2/3", 0.0539], ["Ge", "2c", "1/3", "2/3", 0.25], ["C", "2a", 0, 0, 0], ["C", "4f", "1/3", "2/3", 0.6137]], "relaxed_in": "r²SCAN", "starting_structure": "a calculated one from the Open Quantum Materials Database"}, "values": {"plasma_frequency_eV": 4.31, "rms_fermi_velocity_1e5_m_per_s": 6.58, "resistivity_times_mean_free_path_1e-16_ohm_m2": 18.4, "lowest_plasma_frequency_eV": 4.14, "highest_plasma_frequency_eV": 4.39, "resistivity_times_mean_free_path_along_best_axis_1e-16_ohm_m2": 17.4, "resistivity_times_mean_free_path_along_worst_axis_1e-16_ohm_m2": 20.6}, "ground_state": {"method": "r²SCAN", "program": "dft", "energy_above_hull_meV_per_atom": 0, "magnetic_order": "none"}, "notes_on_the_results": {"notes": ["The plasma frequency is 4.39 eV in the ab plane and 4.14 along c, with a root mean square of 4.31. On their own k-mesh, these sums have 0.24 states per eV and atom at the Fermi level.", "The resistivity times λ is 17.4 × 10⁻¹⁶ Ω m² in the ab plane and 20.6 along c, with a harmonic mean of 18.4."]}, "run_times": {"this_property": ["r²SCAN single point with band energies, 7 runs (16 atoms, 288 k-points): from 10 s (bands at 48 k-points) to 35 s (bands at 320 k-points) on 16 vCPUs (AMD EPYC), summing to 2.6 min.", "BoltzTraP2, band interpolation and Boltzmann transport, 4 runs (16 atoms, 7 bands): from 4 s (48 irreducible k-points) to 8 s (225 irreducible k-points) on 4 vCPUs (AMD EPYC), summing to 27 s.", "Together these used 43 vCPU-minutes."]}}